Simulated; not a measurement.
{"formula": "HoYN2", "space_group": "R-3m", "property": "relaxed structure and formation energy", "method": {"name": "r²SCAN", "program": "our DFT code", "known_error": "On compounds of trivalent lanthanides with 4f in the core in our tests, it missed measured volumes by 1.5% and five formation enthalpies by 0.1 eV per atom on average. Its competing phases and elements may have used any of our builds. Put on one zero, their energies agreed within 0.13 meV per atom in nine of ten, but about one magnetic run in fifty ended in another state."}, "notes": ["A learned potential took the relaxation's first steps, and DFT finished it. No distortion of lower symmetry was looked for, except any that an order of spins or orbitals brings, so the crystal may be unstable against one.", "The hull is built from a list of measured and predicted phases of these elements, in the same method. Most of those were relaxed by a learned potential and then loosely by DFT, which in a few left the potential's cell as it was.", "Our list of phases has no other structure of this formula, so none was compared.", "Ho is calculated as trivalent, with its 4f electrons held in the core, so their moment and levels are left out. Its PAW file is pslibrary's, regenerated with an added f projector that was set by agreement with VASP.", "Holding 4f in the core leaves false steps in formation energy from one lanthanide to the next. The energy above the hull mostly cancels these steps. A frozen 4f shell overstates the lanthanides' contraction. In our r²SCAN tests against measured cells, insulators' volumes were typically 2% too large with Pr or Nd and 1 to 2% too small with Dy to Tm, against 0.5% too large with Y, La or Lu."], "caution": "Some of these results are doubtful; see the notes after them.", "values": {"formation_energy_eV_per_atom": -1.999, "energy_above_hull_meV_per_atom": 2, "band_gap_eV": 0.5, "gap_is_direct": false, "least_direct_gap_eV": 0.9, "density_g_per_cm3": 8.09, "volume_Å3_per_atom": 14.47, "magnetic_order_without_4f_moments": "none", "dimensions_of_bonding": 3, "is_polar": false, "nearest_neighbours_Å": {"Ho–N": 2.43, "Y–N": 2.44}, "neighbours": {"Ho": "6 N at 2.43 Å, 6 Ho at 3.45 Å and 6 Y at 3.45 Å [HoN₆ octahedron]", "Y": "6 N at 2.44 Å, 6 Y at 3.45 Å and 6 Ho at 3.45 Å [YN₆ octahedron]", "N": "3 Ho at 2.43 Å and 3 Y at 2.44 Å"}, "lowest_mixture_of_other_formulas": [{"formula": "HoN", "space_group": "Fm-3m", "share_of_atoms": 0.5, "formation_energy_eV_per_atom": -2.043, "structure_is_from": "the Materials Project"}, {"formula": "YN", "space_group": "Fm-3m", "share_of_atoms": 0.5, "formation_energy_eV_per_atom": -1.959, "structure_is_from": "the Materials Project"}], "energy_above_that_mixture_meV_per_atom": 2}, "structure": {"cell": {"a": 3.446, "c": 16.885}, "sites": [["Ho", "3a", 0, 0, 0], ["Y", "3b", 0, 0, 0.5], ["N", "6c", 0, 0, 0.2507]], "relaxed_in": "r²SCAN", "before_relaxation": {"source": "a calculated one from the Alexandria database", "space_group": "R-3m", "cell": {"a": 3.464, "c": 16.97}, "sites": [["Ho", "3a", 0, 0, 0], ["Y", "3b", 0, 0, 0.5], ["N", "6c", 0, 0, 0.2508]]}}, "notes_on_the_results": {"notes": ["With a gap as narrow as this crystal's, r²SCAN can put the wrong valley lowest, as it does in Ge.", "Through its 6 N, Ho shares edges with 6 Ho and 6 Y, and corners with 6 Y. Through its 6 N, Y shares edges with 6 Ho and 6 Y, and corners with 6 Ho.", "The formation energy is relative to hcp Ho (taken without spin, though weak 5d moments would lower that metal by about 20 meV per atom in r²SCAN with 4f frozen), hcp Y (ferromagnetic in r²SCAN, unlike the real metal; the moments lower that metal by about 40 meV per Y atom) and N₂ molecules.", "No moments survive from a start with parallel spins.", "The band gap is indirect, from Γ to the zone-boundary point k = (0, 0.5, 1). The least direct gap lies at the zone-boundary point k = (0, 0.5, 1). Here k is in the reciprocal axes of the conventional cell.", "In r²SCAN, a gap as narrow as this crystal's is often half the real one, or less."]}, "run_times": {"relaxation_and_ground_state": ["The learned potential PET-OMat, first guess at the structure, which DFT may not use (4 atoms): 8 s on 4 vCPUs (AMD EPYC).", "Our DFT code, r²SCAN single point, 2 runs (4 atoms): 8 s (196 k-points, spin-polarised) and 9 s (864 k-points) on 4 vCPUs (Intel Xeon).", "Our DFT code, r²SCAN relaxation (4 atoms, 338 k-points, 5 steps): 8 s on 4 vCPUs (Intel Xeon).", "Our DFT code, r²SCAN single point with band energies, 2 runs (4 atoms, 392 k-points): 7 s (bands at 8 k-points) and 9 s (bands at 213 k-points) on 4 vCPUs (Intel Xeon).", "Together these used 3.3 vCPU-minutes."]}}